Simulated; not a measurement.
{"formula": "La8Ge3Se4S", "space_group": "R-3m", "property": "electric field gradients and quadrupole couplings", "method": {"name": "r²SCAN+rVV10", "program": "dft", "known_error": "In our tests on 74 crystals, 83 quadrupole couplings of various elements lay typically 10% from the measured ones, and within 25% four times in five, though small ones can be far off."}, "notes": ["The gradients are for atoms at rest. Vzz is the tensor's principal value of largest size. A coupling is the size of eQVzz/h, for the isotope's tabulated quadrupole moment Q (Stone, IAEA, INDC(NDS)-0833, 2021). A site's number counts its element's sites in the structure's order."], "caution": "Some of these results are doubtful; see the notes after them.", "structure": {"cell": {"a": 8.679, "c": 21.319}, "sites": [["La", "6c", 0, 0, 0.2473], ["La", "18h", 0.1658, 0.8342, 0.087], ["Ge", "9d", 0.5, 0, 0.5], ["Se", "3a", 0, 0, 0], ["Se", "9e", 0.5, 0, 0], ["S", "3b", 0, 0, 0.5]], "relaxed_in": "r²SCAN+rVV10", "starting_structure": "a calculated one from the Alexandria database"}, "values": {"sites": {"La1": {"Vzz_1e21_V_per_m2": 0.69, "asymmetry": 0.0, "Vzz_axis": "along c", "isotope": "139La", "quadrupole_coupling_size_MHz": 3.43, "highest_NQR_line_MHz": 0.735}, "La2": {"Vzz_1e21_V_per_m2": 6.26, "asymmetry": 0.17, "Vzz_axis": "along its bonds to S and Se", "isotope": "139La", "quadrupole_coupling_size_MHz": 31.2, "highest_NQR_line_MHz": 6.66}, "Ge": {"Vzz_1e21_V_per_m2": 0.81, "asymmetry": 0.98, "isotope": "73Ge", "quadrupole_coupling_size_MHz": 3.84, "highest_NQR_line_MHz": 0.587}, "Se1": {"Vzz_1e21_V_per_m2": -1.89, "asymmetry": 0.0}, "Se2": {"Vzz_1e21_V_per_m2": -2.54, "asymmetry": 0.58}, "S": {"Vzz_1e21_V_per_m2": 0.89, "asymmetry": 0.0, "isotope": "33S", "quadrupole_coupling_size_MHz": 1.5, "highest_NQR_line_MHz": 0.749}}}, "ground_state": {"method": "r²SCAN+rVV10", "program": "dft", "energy_above_hull_meV_per_atom": 6, "magnetic_order": "none"}, "notes_on_the_results": {"notes": ["At Ge, Se1, Se2 and S, a coarser mesh of k-points may change the gradient by up to a quarter, or by 0.04 × 10²¹ V/m² where it is small.", "Where the asymmetry is near 1, Vzz's sign and axis say little."]}, "run_times": {"this_property": ["r²SCAN+rVV10 single point with electric field gradients, 2 runs (16 atoms): 15 s (432 k-points) and 38 s (6×6×6 k-mesh) on 16 vCPUs."]}}